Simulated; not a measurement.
{"formula": "ScW2Mo3", "space_group": "P4/mmm", "property": "orbital make-up of the electronic states", "method": {"name": "r²SCAN, with Löwdin's projections of the states", "program": "our DFT code", "known_error": "In our tests on 61 crystals, our DFT code and VASP agreed within 0.05 eV on a centre and 1 point on a share nine times in ten, but another choice of orbitals often changes a share by 10 to 60% of itself, and typically moves a centre by 0.1 eV, or by 0.3 for an early metal's d and 0.7 for a metal's p."}, "notes": ["Our DFT code projects the states on free atoms' orbitals, made orthogonal by Löwdin's method, and our own script averages over energy, so counts and shares are approximate.", "A shell's centre is the mean energy of the middle 80% of its filled states, over all its element's atoms, and its marks are the means around their 10% and 90% points. Its count includes its share of the bonds, so a formally empty shell has one too.", "Energies are from the Fermi level, and states are counted down to −17 eV. A shell may have gaps between its marks, so its centre is a mean and needn't be a level. Weight in a distant band can pull a mark far out, and the centre too.", "Densities of states are of both spins, and are converged to about 5%, except beside narrow peaks and in dips. Those at the Fermi level are averaged over about 0.1 eV, so beside a steep edge they take in its tail.", "The rest of the states lies in shells that aren't named, such as most elements' outer s, or in no orbital, as between the atoms. Most metals' empty p shells aren't projected on, so their neighbours' counts and shares take in part of that weight.", "The d shell of Sc is wide enough to take in part of the neighbours' states, so its weight in the filled states and at the Fermi level can be too high.", "These states are calculated without spin–orbit coupling, which would split W 5d."], "values": {"filled_shells": {"Sc 3d": {"electrons_per_atom": 1.9, "centre_eV": -1.22, "lower_mark_eV": -3.2, "upper_mark_eV": -0.2}, "W 5d": {"electrons_per_atom": 4.8, "centre_eV": -2.73, "lower_mark_eV": -4.6, "upper_mark_eV": -0.8}, "Mo 4d": {"electrons_per_atom": 5.3, "centre_eV": -2.23, "lower_mark_eV": -4.4, "upper_mark_eV": -0.5}}, "states_at_the_fermi_level_per_eV_per_atom": 0.72, "mean_states_per_eV_per_atom_in_ranges_from_the_fermi_level": {"−1.5 to 0 eV": 1.12, "−0.3 to 0 eV": 0.9, "0 to 0.3 eV": 0.66, "0 to 1.5 eV": 0.54}, "shares_at_the_fermi_level_percent": {"Mo 4d": 52, "Sc 3d": 16, "W 5d": 13, "the rest": 20}, "states_at_the_fermi_level_per_eV_per_atom_of_its_element": {"Sc 3d": 0.68, "W 5d": 0.27, "Mo 4d": 0.74}}, "structure": {"cell": {"a": 3.172, "c": 9.848}, "sites": [["Sc", "1a", 0, 0, 0], ["W", "2g", 0, 0, 0.3375], ["Mo", "1d", 0.5, 0.5, 0.5], ["Mo", "2h", 0.5, 0.5, 0.1871]], "relaxed_in": "r²SCAN", "starting_structure": "a calculated one from the Alexandria database"}, "ground_state": {"method": "r²SCAN", "program": "our DFT code", "energy_above_hull_meV_per_atom": 81, "magnetic_order": "none"}, "notes_on_the_results": {"notes": ["Within 1.5 eV of the Fermi level the density of states, per eV and atom and averaged over about 0.1 eV, is highest (1.40) at −1.25 eV. Within 1.5 eV of the Fermi level it is lowest (0.34) at +0.90 eV."]}, "run_times": {"this_property": ["Our DFT code, r²SCAN single point with density of states (6 atoms, 484 k-points, 3,087-point k-mesh for the density of states): 31 s on 4 vCPUs (AMD EPYC)."]}}